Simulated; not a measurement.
{"formula": "MoO(PO4)", "space_group": "P4/n", "property": "infrared spectrum", "method": {"name": "r²SCAN+U+rVV10 (U = 2.7 eV on Mo), from the harmonic vibrations at Γ and the Born charges, with those charges from Berry phases, and with the electronic permittivity in HSE06", "program": "dft", "known_error": "In our tests of r²SCAN on 200 measured infrared and Raman lines of 41 crystals, half of the frequencies were within 1.6% and nine in ten within 7%, soft ones worst, but no intensity was compared with a measurement; none of those tests was on a magnet."}, "notes": ["In our tests HSE06's electronic permittivity was 5% below the measured one in MnO, and 7 to 25% below PBEsol+U's in four oxides.", "By symmetry, the optical modes are 5Ag + 4Bg + 6Eg, seen in Raman spectra alone; 5Au + 5Eu, seen in infrared spectra alone; and 3Bu, seen in neither.", "The lines are at their harmonic, transverse frequencies. Stability away from Γ wasn't calculated. Intensities are areas, averaged over directions and for a mole of the formula as it's written. A relative one has the largest as 100, and is null where symmetry forbids the line. Brackets give the direction of the field that is absorbed. Only the main shares of the kinetic energy are given. A line with no motion named may still stretch bonds.", "The remaining notes are on the crystal's structure and ground state.", "r²SCAN+U+rVV10 can choose the wrong magnetic order, or give one to a crystal that really has none.", "A U can give moments to a compound with one d electron that really has none, as it does the metal SrVO₃, and VO₂, whose ions really pair."], "caution": "The crystal's structure or ground state is in some doubt; see the notes after the results.", "structure": {"origin_choice": 2, "cell": {"a": 6.181, "c": 4.16}, "sites": [["Mo", "2c", 0.25, 0.25, 0.3081], ["P", "2a", 0.25, 0.75, 0], ["O", "2c", 0.25, 0.25, 0.713], ["O", "8g", 0.0578, 0.6863, 0.7879]], "relaxed_in": "r²SCAN+U+rVV10 (U = 2.7 eV on Mo)", "starting_structure": "a calculated one from the Materials Project"}, "values": {"infrared_active_lines": 10, "strongest_line_cm-1": 1003, "its_intensity_km_per_mol": 4804, "total_intensity_km_per_mol": 8694, "highest_polar_longitudinal_frequency_cm-1": 1212, "lines": [{"frequency_cm-1": 133, "symmetry": "Eg", "relative_intensity": null, "raman_active": true, "kinetic_energy": "Mo 55%, O 38%"}, {"frequency_cm-1": 152, "symmetry": "Ag", "relative_intensity": null, "raman_active": true, "kinetic_energy": "Mo 70%, O 30%"}, {"frequency_cm-1": 182, "symmetry": "Bg", "relative_intensity": null, "raman_active": true, "kinetic_energy": "O 71%, P 29%"}, {"frequency_cm-1": 216, "symmetry": "Eg", "relative_intensity": null, "raman_active": true, "kinetic_energy": "O 92%"}, {"frequency_cm-1": 220, "symmetry": "Eu (⊥ c)", "relative_intensity": 0, "raman_active": false, "kinetic_energy": "O 95%"}, {"frequency_cm-1": 249, "symmetry": "Ag", "relative_intensity": null, "raman_active": true, "kinetic_energy": "O 83%, Mo 17%"}, {"frequency_cm-1": 255, "symmetry": "Au (∥ c)", "relative_intensity": 2, "raman_active": false, "kinetic_energy": "O 46%, Mo 40%"}, {"frequency_cm-1": 287, "symmetry": "Bu", "relative_intensity": null, "raman_active": false, "kinetic_energy": "O 100%"}, {"frequency_cm-1": 290, "symmetry": "Eu (⊥ c)", "relative_intensity": 3, "raman_active": false, "kinetic_energy": "O 92%"}, {"frequency_cm-1": 297, "symmetry": "Eg", "relative_intensity": null, "raman_active": true, "kinetic_energy": "O 79%"}, {"frequency_cm-1": 355, "symmetry": "Eg", "relative_intensity": null, "raman_active": true, "kinetic_energy": "O 72%, Mo 20%"}, {"frequency_cm-1": 370, "symmetry": "Eu (⊥ c)", "relative_intensity": 25, "raman_active": false, "kinetic_energy": "O 58%, Mo 34%"}, {"frequency_cm-1": 378, "symmetry": "Au (∥ c)", "relative_intensity": 0, "raman_active": false, "kinetic_energy": "O 96%"}, {"frequency_cm-1": 440, "symmetry": "Bu", "relative_intensity": null, "raman_active": false, "kinetic_energy": "O 100%"}, {"frequency_cm-1": 442, "symmetry": "Bg", "relative_intensity": null, "raman_active": true, "kinetic_energy": "O 94%"}, {"frequency_cm-1": 455, "symmetry": "Ag", "relative_intensity": null, "raman_active": true, "kinetic_energy": "O 100%"}, {"frequency_cm-1": 588, "symmetry": "Eu (⊥ c)", "relative_intensity": 6, "raman_active": false, "kinetic_energy": "O 54%, P 36%"}, {"frequency_cm-1": 603, "symmetry": "Bg", "relative_intensity": null, "raman_active": true, "kinetic_energy": "O 67%, P 33%"}, {"frequency_cm-1": 615, "symmetry": "Au (∥ c)", "relative_intensity": 5, "raman_active": false, "kinetic_energy": "O 62%, P 38%"}, {"frequency_cm-1": 621, "symmetry": "Eg", "relative_intensity": null, "raman_active": true, "kinetic_energy": "O 60%, P 27%"}, {"frequency_cm-1": 916, "symmetry": "Au (∥ c)", "relative_intensity": 27, "raman_active": false, "kinetic_energy": "O 87%"}, {"frequency_cm-1": 917, "symmetry": "Ag", "relative_intensity": null, "raman_active": true, "kinetic_energy": "O 87%"}, {"frequency_cm-1": 1003, "symmetry": "Eu (⊥ c)", "relative_intensity": 100, "raman_active": false, "kinetic_energy": "O 63%, P 37%", "motion": "stretches P–O"}, {"frequency_cm-1": 1013, "symmetry": "Eg", "relative_intensity": null, "raman_active": true, "kinetic_energy": "O 60%, P 40%", "motion": "stretches P–O"}, {"frequency_cm-1": 1022, "symmetry": "Bg", "relative_intensity": null, "raman_active": true, "kinetic_energy": "O 69%, P 31%", "motion": "stretches P–O"}, {"frequency_cm-1": 1057, "symmetry": "Bu", "relative_intensity": null, "raman_active": false, "kinetic_energy": "O 100%", "motion": "stretches P–O"}, {"frequency_cm-1": 1072, "symmetry": "Ag", "relative_intensity": null, "raman_active": true, "kinetic_energy": "O 100%", "motion": "stretches P–O"}, {"frequency_cm-1": 1142, "symmetry": "Au (∥ c)", "relative_intensity": 12, "raman_active": false, "kinetic_energy": "O 72%, P 28%", "motion": "stretches P–O"}]}, "ground_state": {"method": "r²SCAN+U+rVV10", "program": "dft", "energy_above_hull_meV_per_atom": 0, "magnetic_order": "ferromagnetic", "kind_of_order_is_decided_in_this_method": false}, "notes_on_the_results": {"notes": ["The Born charges, as means over directions and each element's atoms, are 5.32 for Mo, 4.77 for P and −2.02 for O.", "The remaining notes are on the crystal's structure and ground state.", "The magnetic order is undecided, since the lowest states are too close to rank with confidence.", "The gap depends on the order: in r²SCAN+U+rVV10 and on the same k-points, another state, with opposed spins and no net moment, has a gap that is 0.25 eV wider.", "The gap in r²SCAN+U+rVV10 may be too narrow, but a U on Mo or W can also open a gap in a crystal that is really a metal."]}, "run_times": {"this_property": ["r²SCAN+U+rVV10 finite-difference Γ-point phonons with their ground state (14 atoms, 90 k-points, spin-polarised): 4.2 min on 16 vCPUs (AMD EPYC).", "r²SCAN+U+rVV10 single point with Berry-phase polarisation, 15 runs (14 atoms, 175 k-points, spin-polarised): 18 to 51 s each on 16 vCPUs (AMD EPYC), summing to 8.8 min.", "HSE06 single point (14 atoms, 24 k-points, spin-polarised): 40 s on 16 vCPUs (AMD EPYC).", "HSE06 DFPT permittivity and Born charges with their ground state (14 atoms, 24 k-points, 96-point k-mesh for the field's response in a reduced basis, 12-point k-mesh for the exact exchange in that response, spin-polarised): 33 min on 16 vCPUs (AMD EPYC).", "Together these used 13 vCPU-hours."]}}